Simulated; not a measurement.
{"formula": "Hf2Ru5GeB2", "space_group": "P4/mbm", "property": "relaxed structure and formation energy", "method": {"name": "r²SCAN", "program": "dft", "known_error": "On alloys and other crystals with few anions or none in our tests, it missed measured formation enthalpies by 0.05 eV per atom and volumes by 1.5% on average. Its competing phases and elements may have used any of our builds. Put on one zero, their energies agreed within 0.13 meV per atom in nine of ten, but about one magnetic run in fifty ended in another state."}, "notes": ["A learned potential took the relaxation's first steps, and DFT finished it. No distortion of lower symmetry was looked for, except any that an order of spins or orbitals brings, so the crystal may be unstable against one.", "The values with spin–orbit coupling rest on a further run, with no atom moved. All the others leave it out.", "The hull is built from a list of measured and predicted phases of these elements, in the same method. Most of those were relaxed by a learned potential and then loosely by DFT, which in a few left the potential's cell as it was.", "In our tests the cohesive energies of 22 transition metals missed by 0.4 eV per atom on average, and a compound carries its elements' errors in proportion.", "The states at the Fermi level are averaged over about 0.1 eV.", "A label such as Ru1 counts that element's sites, in the structure's order.", "Our list of phases has no other structure of this formula, so none was compared."], "values": {"formation_energy_eV_per_atom": -0.723, "energy_above_hull_meV_per_atom": 0, "cohesive_energy_eV_per_atom": 6.77, "band_gap_eV": 0.0, "states_at_fermi_level_per_eV_per_atom": 0.35, "unenhanced_sommerfeld_coefficient_mJ_per_K2_per_mol_of_atoms": 0.82, "density_g_per_cm3": 12.08, "volume_Å3_per_atom": 13.15, "magnetic_order": "none", "formation_energy_with_spin_orbit_eV_per_atom": -0.724, "band_gap_with_spin_orbit_eV": 0.0, "states_at_fermi_level_with_spin_orbit_per_eV_per_atom": 0.36, "dimensions_of_bonding": 3, "is_polar": false, "nearest_neighbours_Å": {"Ru–B": 2.2, "Ru–Ge": 2.59, "Hf–B": 2.64}, "neighbours": {"Hf": "3 B (1 at 2.64 and 2 at 2.82 Å), 10 Ru (2 at 2.76, 4 at 2.84 and 4 at 2.93 Å) and 2 Hf at 3.04 Å", "Ru1": "4 B at 2.23 Å, 6 Ru (4 at 2.74 and 2 at 3.04 Å) and 4 Hf at 2.76 Å", "Ru2": "2 B at 2.20 Å (87° apart), 2 Ge at 2.59 Å, 6 Ru at 2.74 to 3.04 Å and 4 Hf (2 at 2.84 and 2 at 2.93 Å)", "Ge": "8 Ru at 2.59 Å [cube]", "B": "6 Ru (4 at 2.20 and 2 at 2.23 Å) and 3 Hf (1 at 2.64 and 2 at 2.82 Å)"}, "shortest_distances_of_other_pairs_Å": {"Ge–Ge": 3.04, "Hf–Ge": 3.43}, "lowest_mixture_of_other_formulas": [{"formula": "Hf2Ru5B4", "space_group": "Pbam", "share_of_atoms": 0.55, "formation_energy_eV_per_atom": -0.624, "structure_is_by_analogy": true}, {"formula": "Ru2HfGe", "space_group": "Fm-3m", "share_of_atoms": 0.4, "formation_energy_eV_per_atom": -0.694, "structure_is_from": "the Materials Project"}, {"formula": "Ru", "share_of_atoms": 0.05}], "energy_above_that_mixture_meV_per_atom": -102}, "structure": {"cell": {"a": 9.294, "c": 3.044}, "sites": [["Hf", "4g", 0.1751, 0.6751, 0], ["Ru", "2c", 0, 0.5, 0.5], ["Ru", "8j", 0.0698, 0.2138, 0.5], ["Ge", "2a", 0, 0, 0], ["B", "4g", 0.3762, 0.8762, 0]], "relaxed_in": "r²SCAN", "before_relaxation": {"source": "a calculated one from the Alexandria database", "space_group": "P4/mbm", "cell": {"a": 9.356, "c": 3.065}, "sites": [["Hf", "4g", 0.1752, 0.6752, 0], ["Ru", "2c", 0, 0.5, 0.5], ["Ru", "8j", 0.0698, 0.2141, 0.5], ["Ge", "2a", 0, 0, 0], ["B", "4g", 0.3761, 0.8761, 0]]}}, "notes_on_the_results": {"notes": ["The formation energy is relative to hcp Hf, hcp Ru, diamond Ge and α-rhombohedral B.", "The relaxed crystal is itself among the listed phases, one from Alexandria.", "No lower state came from starting with parallel spins."]}, "run_times": {"relaxation_and_ground_state": ["The learned potential PET-MAD, first guess at the structure, which DFT may not use (20 atoms): 11 s on 4 vCPUs (Intel Xeon).", "r²SCAN single point, 4 runs (20 atoms): from 22 s (126 k-points, light settings) to 41 s (126 k-points, spin-polarised, light settings) on 4 vCPUs (Intel Xeon), summing to 2.2 min.", "r²SCAN single point (20 atoms, 324 k-points): 8 s on 16 vCPUs (AMD EPYC).", "r²SCAN relaxation, 2 runs (20 atoms): 19 s (144 k-points, 6 steps) and 21 s (324 k-points, 4 steps) on 16 vCPUs (Intel Xeon).", "r²SCAN single point with band energies (20 atoms, 162 k-points, bands at 114 k-points): 13 s on 16 vCPUs (AMD EPYC).", "r²SCAN single point with density of states (20 atoms, 108 k-points, 864-point k-mesh for the density of states): 28 s on 16 vCPUs (Intel Xeon).", "r²SCAN+SOC single point with density of states (20 atoms, 108 k-points, 864-point k-mesh for the density of states): 41 s on 16 vCPUs (AMD EPYC).", "Together these used 44 vCPU-minutes."]}}